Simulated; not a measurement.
{"formula": "La2NiPt", "space_group": "Amm2", "property": "orbital make-up of the electronic states", "method": {"name": "r²SCAN, with Löwdin's projections of the states", "program": "our DFT code", "known_error": "In our tests on 61 crystals, our DFT code and VASP agreed within 0.05 eV on a centre and 1 point on a share nine times in ten, but another choice of orbitals often changes a share by 10 to 60% of itself, and typically moves a centre by 0.1 eV, or by 0.3 for an early metal's d and 0.7 for a metal's p."}, "notes": ["Our DFT code projects the states on free atoms' orbitals, made orthogonal by Löwdin's method, and our own script averages over energy, so counts and shares are approximate.", "A shell's centre is the mean energy of the middle 80% of its filled states, over all its element's atoms, and its marks are the means around their 10% and 90% points. Its count includes its share of the bonds, so a formally empty shell has one too.", "Energies are from the Fermi level, and states are counted down to −12 eV, or −17 for La 5d. A shell may have gaps between its marks, so its centre is a mean and needn't be a level. Weight in a distant band can pull a mark far out, and the centre too.", "Densities of states are of both spins, and are converged to about 5%, except beside narrow peaks and in dips. Those at the Fermi level are averaged over about 0.1 eV, so beside a steep edge they take in its tail.", "The rest of the states lies in shells that aren't named, such as most elements' outer s, or in no orbital, as between the atoms. Most metals' empty p shells aren't projected on, so their neighbours' counts and shares take in part of that weight.", "The d shell of La is wide enough to take in part of the neighbours' states, so its weight in the filled states and at the Fermi level can be too high.", "The f shell of La is empty in the free atom, so its count is mixed in from other states, and its weight in the filled states and at the Fermi level depends much on the projection.", "These states are calculated without spin–orbit coupling, which would split Pt 5d."], "structure": {"cell": {"a": 4.456, "b": 3.962, "c": 10.948}, "sites": [["La", "2a", 0, 0, 0], ["La", "2b", 0.5, 0, 0.2716], ["Ni", "2a", 0, 0, 0.7201], ["Pt", "2b", 0.5, 0, 0.5555]], "relaxed_in": "r²SCAN", "starting_structure": "a calculated one from the Materials Project"}, "values": {"filled_shells": {"La 5d": {"electrons_per_atom": 2.2, "centre_eV": -2.3, "lower_mark_eV": -4.4, "upper_mark_eV": -0.3}, "La 4f": {"electrons_per_atom": 0.2, "centre_eV": -2.02, "lower_mark_eV": -3.9, "upper_mark_eV": -0.3}, "Ni 3d": {"electrons_per_atom": 8.9, "centre_eV": -1.6, "lower_mark_eV": -2.3, "upper_mark_eV": -1.3}, "Pt 5d": {"electrons_per_atom": 8.9, "centre_eV": -3.62, "lower_mark_eV": -4.3, "upper_mark_eV": -2.5}}, "states_at_the_fermi_level_per_eV_per_atom": 0.76, "mean_states_per_eV_per_atom_in_ranges_from_the_fermi_level": {"−1.5 to 0 eV": 1.01, "−0.3 to 0 eV": 0.72, "0 to 0.3 eV": 0.86, "0 to 1.5 eV": 1.01}, "shares_at_the_fermi_level_percent": {"La 5d": 58, "Ni 3d": 9, "La 4f": 6, "Pt 5d": 4, "the rest": 22}, "states_at_the_fermi_level_per_eV_per_atom_of_its_element": {"La 5d": 0.88, "La 4f": 0.088, "Ni 3d": 0.29, "Pt 5d": 0.12}}, "ground_state": {"method": "r²SCAN", "program": "our DFT code", "energy_above_hull_meV_per_atom": 8, "magnetic_order": "none"}, "notes_on_the_results": {"notes": ["Within 1.5 eV of the Fermi level the density of states, per eV and atom and averaged over about 0.1 eV, is highest (4.00) at −1.45 eV. It stays above half of that from −1.88 to −1.27 eV, which reaches beyond those 1.5 eV. Within 1.5 eV of the Fermi level it is lowest (0.16) at −0.95 eV."]}, "run_times": {"this_property": ["Our DFT code, r²SCAN single point with density of states (4 atoms, 800 k-points, 4,860-point k-mesh for the density of states): 37 s on 16 vCPUs (AMD EPYC)."]}}